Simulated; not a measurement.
{"formula": "PbNiPdO4", "space_group": "Imma", "property": "refractive index and optical absorption", "method": {"name": "r²SCAN+U by independent particles, moved to HSE06's gap, without excitons, local fields, phonons or spin–orbit coupling", "program": "dft", "known_error": "We have no test on magnets, and in our tests on 54 other crystals with direct gaps over 1.2 eV, it missed the refractive index measured below the gap by 3% on average."}, "notes": ["In a magnet one shift for all transitions is crude, and those within an ion's own shell, which colour many such crystals, are missing. If p, d or f levels of Pb form a band edge, spin–orbit coupling mixes them, which can brighten a weak or forbidden transition, though not one that parity forbids, and can shrink the spread between polarisations.", "Spin–orbit coupling, which is left out, narrows the band gap by an estimated 0.05 eV, and may move the onsets by as much.", "HSE06 can hold up moments and open a false gap in a compound that is really a metal, as many with one d electron or a mixed valence are.", "The onsets share the error of HSE06's gap. In our tests on 44 magnetic insulators of 3d metals, HSE06 missed the measured gap, mostly an edge of absorption, by 0.7 eV on average, and was usually too wide.", "The remaining notes are on the crystal's structure and ground state.", "In our tests on oxides of divalent Mn or Ni, the gap in r²SCAN with a U was mostly too narrow, by up to 1.8 eV.", "r²SCAN+U can choose the wrong magnetic order, or give one to a crystal that really has none."], "caution": "The crystal's structure or ground state is in some doubt; see the notes after the results.", "structure": {"cell": {"a": 6.232, "b": 6.722, "c": 8.675}, "sites": [["Pb", "4e", 0, 0.25, 0.6363], ["Ni", "4a", 0, 0, 0], ["Pd", "4c", 0.25, 0.25, 0.25], ["O", "8h", 0, 0.0579, 0.2376], ["O", "8i", 0.215, 0.25, 0.0179]], "relaxed_in": "r²SCAN+U (U = 2.4 eV on Ni)", "starting_structure": "a calculated one from the Alexandria database"}, "values": {"refractive_index_at_long_wavelengths": 3.43, "electronic_permittivity": 11.8, "refractive_index_at_589_nm": 3.0, "refractive_index_at_589_nm_by_polarisation": {"along a": 3.83, "along b": 2.47, "along c": 2.89}, "birefringence_at_long_wavelengths": 0.671, "birefringence_at_589_nm": 1.356, "abbe_number": null, "onset_of_direct_absorption_at_1_per_μm_eV": 1.03, "onset_above_band_gap_eV": 0.13, "onset_of_direct_absorption_at_10_per_μm_eV": 1.1, "direct_absorption_at_589_nm_per_μm": 29, "efficiency_of_an_ideal_solar_cell_0.5_μm_thick_by_direct_absorption_percent": 27.5}, "ground_state": {"method": "r²SCAN+U", "program": "dft", "energy_above_hull_meV_per_atom": 57, "magnetic_order": "antiferromagnetic"}, "notes_on_the_results": {"notes": ["Every transition is moved up by 0.43 eV, which makes the least direct gap 0.90 eV, as in HSE06. That is also its band gap.", "The transition across r²SCAN+U's least direct gap is weak: its Kane energy 2|p|²/m is 0.19 eV, as a mean over polarisations (0.58 along a, 0.00 along b and 0.00 along c). The first transition at that point whose mean Kane energy is 1 eV or more lies 1.60 eV higher.", "Some polarisation reaches 1 per μm at 0.91 eV, and at 1.16 eV all of them do, a spread of 0.25 eV. By axis, it is first reached at 0.91 eV along a, 1.04 eV along b and 1.16 eV along c.", "Up to 8 eV, the mean ε₂, smoothed by 0.1 eV, has peaks of 9.7 at 1.2 eV, 11 at 2.3 eV and 8.5 at 4.7 eV.", "Light of 589 nm lies above the direct gap, so the index there is the real part of a complex one, which we haven't tested and which can change fast with the wavelength. The mean index doesn't rise from 656 nm to 486, where it is 3.21 and 2.23, so it has no Abbe number.", "Sunlight (AM1.5G) offers 52.1 mA/cm² above the band gap of 0.90 eV, of which a film 500 nm thick on a mirror, with no reflection at its front, absorbs 49.1. With only the radiative loss of a perfect absorber with that gap, a film's efficiency would be 27.5%.", "The remaining notes are on the crystal's structure and ground state.", "The ground state's band edges weren't searched for again with spin–orbit coupling, so its gap with that may be too wide."]}, "run_times": {"this_property": ["HSE06 single point with band energies, 2 runs (28 atoms, 24 k-points, bands at 5 k-points, spin-polarised): 93 s to 2.6 min each on 16 vCPUs (Intel Xeon).", "PBEsol+U single point, 2 runs (28 atoms, 8 k-points, spin-polarised): 17 to 18 s each on 4 vCPUs (Intel Xeon).", "PBEsol+U search for the lowest filling of the orbitals (28 atoms, 8 k-points, spin-polarised, light settings): 30 s on 4 vCPUs (Intel Xeon).", "r²SCAN+U single point with independent-particle optics (28 atoms, 96 k-points, 48-point k-mesh for the optics, 268 bands, k·p interpolation between the k-points, spin-polarised): 56 s on 16 vCPUs (AMD EPYC).", "r²SCAN+U single point with independent-particle optics (28 atoms, 96 k-points, 1 k-point for the optics, 73 empty bands, spin-polarised): 34 s on 16 vCPUs (Intel Xeon).", "Together these used 95 vCPU-minutes."]}}